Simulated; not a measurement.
{"formula": "Ag6MnF12", "space_group": "R-3", "property": "surface energy and work function", "of": {"face": "(1 0 -1 1)", "termination": "F, with Ag at 0.11 Å, F at 0.22 Å and Ag at 0.76 Å beneath it as cut"}, "method": {"name": "r²SCAN on a slab", "program": "dft", "known_error": "In our r²SCAN tests on four faces of Fe and Ni, work functions were 0.25 to 1.0 eV too low, and Fe's mean surface energy matched measurement; other magnets' are untested."}, "notes": ["The slab was started in the crystal's magnetic order, and no other was tried at the face.", "The surface stress is rough: in our test on one face of a metal, it went from 0.8 to 1.9 N/m with the mesh and the thickness.", "The moments are sizes, for each element's outermost atoms, however deep those lie. Each is within a sphere whose radius is about 0.4 of its atom's shortest bond, so a change in that bond at the face changes the value by that alone.", "The cut breaks 18.6 Ag–F (2.42 to 2.47 Å) bonds per nm², for the two new faces together.", "The slab's atoms weren't shaken in DFT, so any distortion that orders the orbitals at the face may have been missed. In our tests with a U on six faces whose ions have a choice of orbitals, shaking lowered two surface energies, by 12 and 23%.", "The slab is bare and stoichiometric. A learned potential (PET-OMat) chose its cut and starting positions, from which r²SCAN relaxed it. A reconstruction may have been missed, and no other thickness was tried.", "The remaining notes are on the crystal's structure and ground state.", "Without a U, r²SCAN can turn an insulating oxide or halide with moments into a metal.", "r²SCAN can give a metal moments that are too large, or that the real one lacks, and can choose the wrong order."], "caution": "Some of these results are doubtful; see the notes after them.", "structure": {"cell": {"a": 10.011, "c": 9.545}, "sites": [["Ag", "18f", 0.0435, 0.2477, 0.6528], ["Mn", "3a", 0, 0, 0], ["F", "18f", 0.0225, 0.2341, 0.3998], ["F", "18f", 0.0561, 0.1703, 0.8921]], "relaxed_in": "r²SCAN", "starting_structure": "a calculated one from the Alexandria database", "slab": {"atoms": 38, "thickness_A": 12.8, "surface_cell": {"a": 6.6, "b": 6.6, "gamma": 98.7}}}, "values": {"surface_energy_J_per_m2": 0.35, "work_function_eV": 6.23, "tensile_surface_stress_averaged_over_directions_N_per_m": -0.1, "outer_atoms_move_out_from_slab_middle_A": {"F": -0.1}, "moment_within_spheres_of_topmost_atoms_μB": {"Mn": 2.47}, "their_moment_within_spheres_in_the_crystal_μB": {"Mn": 2.51}}, "ground_state": {"method": "r²SCAN", "program": "dft", "energy_above_hull_meV_per_atom": 7, "magnetic_order": "ferromagnetic"}, "notes_on_the_results": {"notes": ["The atoms of so soft a crystal can stay where the learned potential left them, with forces under the limit, so the outer atoms' moves are unsure.", "In r²SCAN+U (U = 1.7 eV on Mn) the crystal is a metal. Here it's relaxed and cut without the U, which our slabs keep only for closed shells, or for magnets with a clear gap. The slab's d or f electrons may still have settled in other orbitals than the crystal's, which isn't checked directly.", "The remaining notes are on the crystal's structure and ground state.", "The ground state's Fermi level lies about 0.3 eV below a gap of about 1.1 eV, with 2 holes between them for every 19 atoms."]}, "run_times": {"this_property": ["The learned potential PET-OMat, first guess at the structure, which DFT may not use (19 atoms): 18 s on 4 vCPUs (AMD EPYC).", "The learned potential PET-OMat, screening and relaxations of candidate slabs, 4 runs: from 70 s (at most 96 atoms, 1 face) to 4.3 min (at most 96 atoms, 12 faces) on 16 vCPUs, summing to 11 min.", "r²SCAN relaxation in a fixed cell, 3 runs (spin-polarised, cell with vacuum): from 83 s (76 atoms, 16 k-points, 7 steps) to 4.9 min (57 atoms, 30 k-points, 9 steps) on 16 vCPUs, summing to 8.4 min.", "r²SCAN single point, 6 runs (spin-polarised): from 94 s (76 atoms, 36 k-points, cell with vacuum) to 4.3 min (38 atoms, 81 k-points, cell with vacuum) on 16 vCPUs, summing to 17 min.", "Together these used 9.6 vCPU-hours.", "These runs were for 3 cuts of its faces together."]}}